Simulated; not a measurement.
{"formula": "Li14Cr2N8H", "space_group": "P-3", "property": "band gap", "method": {"name": "HSE06, without phonons or spin–orbit coupling", "program": "dft", "known_error": "In our tests on 44 magnetic insulators of 3d metals, HSE06 missed the measured gap, mostly an edge of absorption, by 0.7 eV on average, and was usually too wide."}, "notes": ["HSE06's band edges were sought on its k-mesh, at points where the ground state's bands lie at or near their edges, and where its own levels pointed to a narrower gap. So a place that symmetry doesn't fix is usually taken from those bands, and is only rough.", "HSE06 can open a false gap in a magnetic chalcogenide, pnictide or intermetallic compound of V, Cr, Fe, Co or Ni that is really a metal, or make a real gap far too wide: in one of our tests three times the measured one.", "Coordinates of k are in the reciprocal axes of the conventional cell.", "The remaining notes are on the crystal's structure and ground state.", "r²SCAN can give a metal moments that are too large, or that the real one lacks, and can choose the wrong order."], "caution": "Some of these results are doubtful; see the notes after them.", "structure": {"cell": {"a": 5.776, "c": 8.241}, "sites": [["Li", "2c", 0, 0, 0.2702], ["Li", "6g", 0.0467, 0.3805, 0.097], ["Li", "6g", 0.0729, 0.6931, 0.4119], ["Cr", "2d", "1/3", "2/3", 0.7371], ["N", "2d", "1/3", "2/3", 0.9527], ["N", "6g", 0.0586, 0.6923, 0.6676], ["H", "1a", 0, 0, 0]], "relaxed_in": "r²SCAN", "starting_structure": "a guess, made by putting other elements into another crystal's structure, and relaxing or resizing it with learned potentials"}, "values": {"band_gap_eV": 0.79, "gap_type": "direct", "valence_top_at": "near k = (0.49, 0.01, 0.02)", "conduction_bottom_at": "near k = (0.49, 0.01, 0.02)", "least_direct_gap_eV": 0.79, "sizes_of_the_largest_moments_within_atomic_spheres_μB": {"Cr": 0.77}}, "ground_state": {"method": "r²SCAN", "program": "dft", "energy_above_hull_meV_per_atom": 0, "band_gap_eV": 0.0, "magnetic_order": "ferromagnetic", "kind_of_order_is_decided_in_this_method": false}, "notes_on_the_results": {"notes": ["Both edges belong to the majority spin.", "HSE06's state is the lower of two that were found with the d or f orbitals filled differently, by 14 meV per atom.", "The structure was relaxed as a metal's, since r²SCAN leaves it no gap.", "The remaining notes are on the crystal's structure and ground state.", "The magnetic order is undecided, since the lowest states are too close to rank with confidence.", "The ground state's Fermi level lies about 0.2 eV above a gap of about 2.2 eV, with 1 electron between them for every 25 atoms. A functional without exact exchange, or a high symmetry, can spread out a carrier that the real crystal traps.", "Without a U, r²SCAN may turn an insulating nitride with moments into a metal: in our tests HSE06 opened a gap of over 0.3 eV in 12 of 40 such metals."]}, "run_times": {"this_property": ["HSE06 single point with band energies (25 atoms, 81 k-points, bands at 10 k-points, spin-polarised): 14 min on 16 vCPUs (Intel Xeon).", "PBEsol+U single point, 3 runs (25 atoms, 12 k-points, spin-polarised): 5 to 16 s each on 4 vCPUs (Intel Xeon), summing to 27 s.", "PBEsol+U search for the lowest filling of the orbitals (25 atoms, 12 k-points, spin-polarised, light settings): 75 s on 4 vCPUs (Intel Xeon).", "PBEsol+U single point (25 atoms, 12 k-points, spin-polarised): 11 s on 4 vCPUs (Intel Xeon).", "HSE06 single point with band energies, 6 runs (25 atoms, 81 k-points, spin-polarised): from 8.0 min to 22 min (both of those: bands at 15 k-points) on 16 vCPUs (Intel Xeon), summing to 79 min.", "Together these used 25 vCPU-hours."]}}